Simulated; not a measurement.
{"property": "capture of carriers at a defect's level", "host": "monoclinic HfO₂", "formula": "HfO2", "space_group": "P2_1/c", "defect": "Al on a site of Hf next to Si on a site of Hf", "symbol": "Al_Hf–Si_Hf", "level": "(0/-1)", "series": ["Capture at the levels of Al_Hf–Si_Hf in monoclinic HfO₂", "Capture at the (0/-1) level of Al_Hf in monoclinic HfO₂, alone and with a neighbouring defect", "Capture at the (0/-1) level of Si_Hf in monoclinic HfO₂, alone and with a neighbouring defect"], "method": "Every value is calculated by DFT, and not measured, in our plane-wave PAW DFT code. Each is under its method's name: the screened hybrid HSE06; DD-r²SCAN, which is r²SCAN with a share of 1/ε∞ = 0.22 of unscreened exact exchange; the middle-range hybrid HISS; or plain r²SCAN, whose gap is too narrow. The cell has 144 sites, on r²SCAN's lattice, with one mean-value k-point and smooth cutoffs centred on 510 eV (HSE06 and HISS) and 540 eV (DD-r²SCAN and r²SCAN). Each charge's start came from a search of many sites, shapes and spins in r²SCAN and HSE06, on an earlier build. HSE06 relaxed those starts. To find two states that a downhill path joins, one charge's structure is then given the other charge and relaxed. Each method relaxed both states at those spins, and followed each along the line through the minima, with closed shells kept unpolarised. Lower electronic states were searched for at both minima's structures, and not at the other points. The points take a looser SCF tolerance than the default, which moved a test's energy by under 0.2 meV. Where the carrier leaves its orbital on the defect, the difference of the two curves is extended as a straight line. Levels have Kumagai and Oba's correction (Phys. Rev. B 89, 195205), and count from that method's own band edges. The ions beyond the cell are added, as a second vibration that a point charge displaces, to the relaxation energies, Huang–Rhys factors, light, barriers and cross-sections. Cross-sections follow Alkauskas, Yan and Van de Walle (Phys. Rev. B 90, 075202), on each method's anharmonic curves. All take HSE06's electron–phonon coupling with the bands within 26 meV of the edge, uncorrected for the cell's charge, and a point charge's Sommerfeld factor at HSE06's harmonic mean mass. That analysis is by our own code. There is no spin–orbit coupling, dispersion term, vibrational entropy or narrowing of the gap by vibrations.", "lab_check": {"result": "This kind missed most of the marks that were set before it was compared with measurements. Only its levels passed. The figures are HSE06's, mostly for Si, Ge and GaN, and no gate oxide or silicon nitride was checked.", "levels": "Passed in HSE06 and DD-r²SCAN, and missed in the other two. 55 of 57 were found, and missed by 0.13 eV on average (10% of the gap), and by up to 0.67. DD-r²SCAN's missed by 0.13, HISS's by 0.18 and r²SCAN's by 0.28. Differences within a host missed by 0.14 eV, which is 90% of their mean size, though those over 0.2 eV had the right sign in 93% of pairs. The only three in oxides (Ga₂O₃ and ZnO) were all about 0.4 eV too shallow (34 to 71% of their depth). HSE06's gaps of GaN and AlN are 8% too narrow, and the other hybrids' 5 to 16% too wide. Oxides' gaps may be further off.", "relaxation_energies": "Missed. 20 were too large by 0.17 eV on average (53% of the measured mean), as an offset and not a factor, and the other hybrids' were larger still. In GaN about 0.07 eV of that comes from how the measured ones are defined. Changes within a host were good to 28%, and those over 0.1 eV had the right sign in 96% of pairs. Ten phonon energies were 37% too low, largely as they leave out the ions beyond the cell.", "light": "Missed. All 16 energies were too low, by 0.45 eV on average (17%; DD-r²SCAN's missed by 12% and HISS's by 11%) and by up to 1.3 in ZnO, though changes over 0.2 eV within a host all had the right sign. Ten widths in GaN were within 11% on average, but their order was unreliable.", "cross_sections": "Missed badly. 30 of 44 got a value. The 16 that release under three times their relaxation energy were off by a median factor of 10, and by up to 10⁵. The other 14 were off by a median factor of about 6,000, and by up to 10¹⁰ or more, nearly all too low, as were all 7 at attractive centres.", "barriers": "Missed. The cross-sections' own had a value for only 11, which missed by 0.02 eV on average, or as much as their size. Of the 16 classical barriers on the curves, 8 were under 0.1 eV, and the rest were 0.12 to 2.3 eV. So a high barrier or a small cross-section here doesn't show that the real capture is slow."}, "known_error": "A random sample, of 69 levels of 25 defects, was repeated in HSE06 in a cell about twice as large, at one k-point. In gaps over 2 eV the levels moved by 0.3% of the gap on average, the relaxation energies by 1.5% of their mean and the barriers by 5% of theirs. In narrower gaps those were 1.3%, 7% and 27%, the last mostly in a few cases. Cross-sections typically moved under twofold, but at worst by over 10⁵ (in Ge). By the later, fuller set of those repeats, about one in nine distances between the minima, and one in seven Huang–Rhys factors, moved by 10% or more. Searching 26 crossings in all coordinates changed their barriers by about 20% of their mean, and lowered 5 by over 0.1 eV. In a small cell, VASP's HSE06 repeated 172 sums of the two relaxation energies to 0.3% of their mean in the wider gaps, and to 0.5% in the narrower. In one more it ended in another electronic state, and was 55% higher. A barrier that rests on an extended curve is rough. Searching 61 defects again, with three times the random moves, found a lower state at 7 of their 183 stable charges (4%).", "definitions": "Q is the mass-weighted distance along the straight line from the higher charge's minimum (x = 0) to the lower's (x = 1). A charge's relaxation energy is its energy at the other's structure above its own minimum. Its phonon energy is from the cell's curvature along Q about that minimum, and its Huang–Rhys factor counts the phonons in its relaxation. A barrier on the curves is the least classical energy at which the two states meet, with the carrier at its band's edge. Tunnelling or a crossing off the line can make a real activation energy far lower, and a repulsive centre's field adds to it. Marcus's is (released − λ)²/4λ, for the mean relaxation energy λ, where the two are within twofold. A capture is inverted if it releases more than the final charge's relaxation energy. Light's energies are vertical ones, between the level and that band's edge. They're given where they lie in the gap and both charges keep the carrier on the defect, and don't show that it glows. A width is at half height, for a Gaussian. It takes one vibration along the line for all those in the cell, and so is narrower than they would give wherever soft and stiff ones both take part. A cross-section is for direct capture by many phonons alone, into one final structure, and is the coefficient over √(3kT/m), with the density-of-states mass. It leaves out capture through excited or hydrogen-like states, other vibrations, Auger capture and light, so a real one can be far larger. The carrier is taken to be in its band, though many oxides trap holes by themselves. A host's atom between the sites, with an empty site beside it, has sometimes just swung aside by about 1 Å, with its bonds whole. A small v is a vacancy.", "notes_with_values_in_HSE06_unless_they_name_another_method": ["In this host HSE06 traps a hole with no defect, about 0.11 eV from its band's edge. So a defect binds one only by as much as its level is deeper than that.", "Some of these results are doubtful; see the notes after them."], "band_gap_eV": {"HSE06": 5.72, "DD-r²SCAN": 6.58, "HISS": 6.58, "r²SCAN": 4.59}, "level_above_valence_band_eV": {"HSE06": 1.02, "DD-r²SCAN": 1.46, "HISS": 1.43, "r²SCAN": 0.4}, "distance_between_the_minima_u½Å": {"HSE06": 3.5, "DD-r²SCAN": 3.49, "HISS": 3.49, "r²SCAN": 3.19}, "longest_move_of_an_atom_Å": {"HSE06": 0.32, "DD-r²SCAN": 0.31, "HISS": 0.3, "r²SCAN": 0.27}, "part_of_each_relaxation_energy_from_ions_beyond_the_cell_eV": 0.28, "states": [{"charge": 0, "net_spin_μB": 1, "structure_in_HSE06": "One Al lies 0.32 Å from a 7-fold site of Hf, with 6 O at 1.85 to 2.01 Å. One Si lies 0.73 Å from a 7-fold site of Hf, with 4 O at 1.64 to 1.66 Å. Those two atoms are 3.25 Å apart.", "relaxation_is_a_rough_one_from_an_extended_curve_in": "HSE06, DD-r²SCAN and r²SCAN", "relaxation_energy_eV": {"HSE06": 1.22, "DD-r²SCAN": 1.31, "HISS": 1.37, "r²SCAN": 0.93}, "phonon_energy_meV": {"HSE06": 28, "DD-r²SCAN": 28, "HISS": 29, "r²SCAN": 25}, "Huang_Rhys_factor": {"HSE06": 37.0, "DD-r²SCAN": 40.0, "HISS": 41.0, "r²SCAN": 29.0}}, {"charge": -1, "net_spin_μB": 0, "structure_in_HSE06": "One Al lies 0.34 Å from a 7-fold site of Hf, with 6 O at 1.85 to 2.01 Å. One Si lies 0.74 Å from a 7-fold site of Hf, with 4 O at 1.65 to 1.67 Å. Those two atoms are 3.16 Å apart.", "relaxation_energy_eV": {"HSE06": 1.72, "DD-r²SCAN": 1.73, "HISS": 1.78, "r²SCAN": 1.43}, "phonon_energy_meV": {"HSE06": 31, "DD-r²SCAN": 32, "HISS": 32, "r²SCAN": 31}, "Huang_Rhys_factor": {"HSE06": 49.0, "DD-r²SCAN": 49.0, "HISS": 50.0, "r²SCAN": 41.0}}], "electron_capture": {"reaction": "Al_Hf–Si_Hf(0) + e⁻ → Al_Hf–Si_Hf(-1)", "centre": "neutral", "energy_released_eV": {"HSE06": 4.7, "DD-r²SCAN": 5.12, "HISS": 5.15, "r²SCAN": 4.18}, "barrier_rests_on_an_extended_curve_in": "r²SCAN", "Marcus's_barrier_eV": {"HSE06": 1.77, "DD-r²SCAN": 2.13, "HISS": 2.02, "r²SCAN": 1.9}, "emitted_light_eV": {"HSE06": 2.98, "DD-r²SCAN": 3.39, "HISS": 3.36, "r²SCAN": 2.75}, "its_width_at_0_K_eV": {"HSE06": 0.65, "DD-r²SCAN": 0.65, "HISS": 0.66, "r²SCAN": 0.61}, "absorbed_light_that_frees_the_carrier_eV": {"HISS": 6.52}, "direct_multiphonon_cross_section_at_300_K_cm²": {"HSE06": "under 1e-24", "DD-r²SCAN": "under 1e-24", "HISS": "under 1e-24", "r²SCAN": "under 1e-24"}, "in_HSE06": {"coupling_eV_per_u½Å": 0.016, "coupling_taken_at": "Al_Hf–Si_Hf(0)", "Sommerfeld_factor_at_300_K": 1.0}}, "hole_capture": {"reaction": "Al_Hf–Si_Hf(-1) + h⁺ → Al_Hf–Si_Hf(0)", "centre": "attractive", "energy_released_eV": {"HSE06": 1.02, "DD-r²SCAN": 1.46, "HISS": 1.43, "r²SCAN": 0.4}, "barrier_rests_on_an_extended_curve_in": "HSE06, DD-r²SCAN, HISS and r²SCAN", "barrier_on_the_curves_eV": {"HSE06": 0.01, "DD-r²SCAN": 0.01, "HISS": 0.0, "r²SCAN": 0.09}, "Marcus's_barrier_eV": {"HSE06": 0.03, "DD-r²SCAN": 0.0, "HISS": 0.0, "r²SCAN": 0.13}, "emitted_light_eV": {"HISS": 0.06}, "absorbed_light_that_frees_the_carrier_eV": {"HSE06": 2.74, "DD-r²SCAN": 3.19, "HISS": 3.21, "r²SCAN": 1.83}, "doubts_on_the_cross_section": "A value over 1.4e-14 cm² passes what s-wave scattering allows at 300 K, so it only shows that the capture is very fast.", "direct_multiphonon_cross_section_at_300_K_cm²": {"HSE06": 6e-14, "DD-r²SCAN": 7.6e-14, "HISS": 8.7e-14, "r²SCAN": 3.3e-15}, "its_range_among_the_hybrids_in_decades": 0.2, "in_HSE06": {"coupling_eV_per_u½Å": 0.011, "coupling_taken_at": "Al_Hf–Si_Hf(0)", "Sommerfeld_factor_at_300_K": 15.0, "coefficient_at_300_K_cm³_per_s": 4e-07, "cross_section_cm²": {"150 K": 1.3e-13, "450 K": 3.7e-14}, "its_activation_energy_near_300_K_eV": -0.03}}, "agreement_between_methods": {"the_level_lies": {"in the gap's lower half": "HSE06, DD-r²SCAN, HISS and r²SCAN"}, "the_lower_barrier_on_the_curves_is": {"the hole's": "HSE06, DD-r²SCAN, HISS and r²SCAN"}, "the_electron's_capture_is": {"inverted": "HSE06, DD-r²SCAN, HISS and r²SCAN"}, "the_hole's_capture_is": {"not inverted": "HSE06 and r²SCAN", "inverted": "DD-r²SCAN and HISS"}, "range_of_λ_among_the_hybrids_as_percent_of_its_mean": 7}, "atoms_in_HSE06": {"orbital_that_takes_the_carrier": "By Löwdin's projections at x = 0.5 and one k-point, which can make like atoms differ, it has 50% on O10 (mostly p) and 26% on O4 (mostly p), and 6% on the half of the atoms that is furthest from the defect.", "bonds_and_near_distances_that_change_most_Å_from_0_to_-1": ["O4–O10 2.13 → 2.53", "Hf3–O4 2.711 → 2.344", "Hf1–O10 2.148 → 2.022", "Hf4–O10 2.139 → 2.058", "Hf3–O13 2.014 → 2.087", "Hf2–O10 2.193 → 2.123", "Hf2–O11 2.055 → 2.124"], "columns": "atom | place at x = 0, in Å from the defect's middle | move to x = 1, in Å | moments at x = 0 and 1, in μB | Bader charges likewise", "nearest_atoms": ["O1 | 1.09 -0.11 -2.31 | -0.09 -0.01 0.07 | 0.00 0.00 | -1.54 -1.55", "O2 | 0.64 0.48 0.30 | 0.05 -0.02 0.07 | 0.02 0.00 | -1.61 -1.61", "O3 | 1.42 2.24 -1.27 | -0.06 -0.02 0.04 | 0.00 0.00 | -1.54 -1.54", "O4 | -1.23 0.66 -1.37 | -0.09 0.01 0.31 | 0.34 0.00 | -1.32 -1.56", "O5 | 1.17 -1.92 1.36 | 0.00 -0.02 0.02 | 0.00 0.00 | -1.45 -1.45", "O6 | 0.26 -0.14 2.87 | 0.00 -0.02 0.03 | 0.00 0.00 | -1.44 -1.44", "O8 | -1.91 0.27 1.75 | 0.00 -0.02 0.05 | 0.00 0.00 | -1.50 -1.49", "O9 | -1.51 -2.30 2.23 | 0.00 -0.01 0.00 | 0.00 0.00 | -1.47 -1.47", "O10 | -1.30 0.24 -3.45 | -0.01 -0.06 -0.09 | 0.54 0.00 | -1.00 -1.35", "Hf1 | 0.41 -0.77 -4.27 | -0.06 0.04 0.00 | 0.01 0.00 | 2.78 2.77", "Hf2 | -2.23 -1.17 -2.05 | 0.06 0.10 -0.01 | 0.00 0.00 | 2.77 2.79", "Hf3 | -2.68 1.89 0.56 | 0.07 -0.05 -0.05 | 0.01 0.00 | 2.76 2.78", "Hf4 | -1.85 1.91 -4.67 | 0.02 -0.08 0.03 | 0.01 0.00 | 2.76 2.76", "O11 | -3.41 -2.67 -1.31 | 0.02 0.04 0.00 | 0.00 0.00 | -1.36 -1.37", "O12 | -0.74 0.28 -5.88 | 0.03 0.02 -0.09 | 0.04 0.00 | -1.39 -1.40", "O13 | -3.90 3.28 1.34 | 0.02 -0.01 -0.02 | 0.00 0.00 | -1.35 -1.36"]}, "curves_in_HSE06": {"columns": "x | Q in u½Å | the cell's energy in eV above its own minimum, of Al_Hf–Si_Hf(0) | of Al_Hf–Si_Hf(-1). Brackets mark a point that the curve leaves out, as one charge's electrons are changing their state there or before it, and a dash one that wasn't obtained.", "points": ["-1.28 | -4.48 | 2.636 | (8.072)", "-0.99 | -3.46 | 1.436 | 6.197", "-0.68 | -2.39 | 0.631 | 4.331", "-0.37 | -1.28 | 0.166 | 2.763", "0.00 | 0.00 | 0.000 | 1.440", "0.25 | 0.87 | 0.067 | 0.801", "0.50 | 1.75 | 0.254 | 0.354", "0.75 | 2.62 | 0.534 | 0.089", "1.00 | 3.50 | (0.806) | 0.000", "1.31 | 4.60 | (0.970) | 0.145", "1.64 | 5.72 | (1.424) | 0.615", "1.95 | 6.81 | – | 1.426", "2.25 | 7.87 | – | 2.637"]}, "host_crystal": {"primitive_cell_Å": ["5.1136 0.0000 -0.0068", "0.0000 5.1816 0.0000", "-0.8647 0.0000 5.2237"], "supercell_matrix": [[-1, 2, -1], [1, 2, 1], [2, -1, -1]], "nearest_image_Å": 12.4, "means_over_directions_in_r²SCAN": {"optical_permittivity": 4.55, "static_permittivity": 17.6, "mean_longitudinal_optical_phonon_meV": 83}, "masses_of_one_band_and_valley_in_HSE06": {"electron": {"density_of_states": 1.6, "harmonic_mean": 1.3}, "hole": {"density_of_states": 3.1, "harmonic_mean": 2.7}}}, "notes_on_the_results": {"notes_with_values_in_HSE06_unless_they_name_another_method": ["The search for starts, in HSE06 or r²SCAN, met a state well under its own lowest Al_Hf–Si_Hf(0), at this charge or another, in which the host had rearranged further or another defect had formed. That state wasn't taken as a start."]}, "run_times": ["HSE06 relaxation and search for lower electronic states in our DFT code, 3 runs (144 atoms): 32 to 41 s each on one H100.", "HSE06 in our DFT code: both charges' relaxations, the points of both curves, and the searches for lower electronic states (144 atoms): 277 s on one H100.", "HSE06 relaxation of the perfect supercell, and band edges in the primitive cell, in our DFT code (144 atoms): 19 s on one H200.", "HSE06 electron–phonon couplings with the band edges in our DFT code (144 atoms): 121 s on one H100.", "DD-r²SCAN in our DFT code: both charges' relaxations, the points of both curves, and the searches for lower electronic states (144 atoms): 300 s on one H100.", "DD-r²SCAN relaxation of the perfect supercell, and band edges in the primitive cell, in our DFT code (144 atoms): 17 s on one H200.", "HISS in our DFT code: both charges' relaxations, the points of both curves, and the searches for lower electronic states (144 atoms): 388 s on one H100.", "HISS relaxation of the perfect supercell, and band edges in the primitive cell, in our DFT code (144 atoms): 49 s on one H200.", "r²SCAN in our DFT code: both charges' relaxations, the points of both curves, and the searches for lower electronic states (144 atoms): 1,403 s on 32 vCPUs (AMD EPYC 9755).", "r²SCAN relaxation of the perfect supercell, and band edges in the primitive cell, in our DFT code (144 atoms): 20 s on 32 vCPUs (AMD EPYC)."]}